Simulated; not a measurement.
{"material": "amorphous Hf₃₈Al₃₄Si₂₈ oxide", "family": "amorphous high-κ oxides", "design": {"base": "Al", "second": "Hf", "second_percent": 38, "third": "Si", "third_percent": 28, "fourth": null, "fourth_percent": 0, "nitrogen": 0}, "nominal_atomic_percent": {"Al": 12.01, "Hf": 13.43, "O": 64.66, "Si": 9.89}, "method": "The learned potential PET-MAD-S 1.6 cooled 6 melts of about 100 atoms (starting temperature 4200 to 4500 K) at 92 to 99 K/ps, with its pressure corrected to DFT's, to 45% of their starting temperature, and then to 300 K in a few ps. r²SCAN+rVV10 then relaxed each glass's atoms and volume at 0 K. Springs kept the hot anions from pairing. So fast a quench leaves more disorder than a real glass has, and the composition may really crystallise or unmix. VASP then calculated the cells in r²SCAN+rVV10 at one k-point, without spin. A cell counts as relaxed if no force is over 0.15 eV/Å. A learned potential proposes how the ions follow a strain or a field, and directions in which it slides are pinned. That can leave one cell's modulus a fifth too high. The moduli are Voigt's averages, an upper bound. Neighbours are counted within 1.32 times the cation's usual distance to its three nearest anions, and their means are over the cations. The mean bond length averages each kind of bond's median. The formation energy is from the elements' crystals and molecules, whose runs had their own cutoff and k-meshes, with no correction. The electrons' responses are plain r²SCAN's. The spectrum is of independent electrons on a finer mesh, with the empty bands raised by HSE06's shift. Tauc's line is fitted where α is 30,000 to 200,000 per cm, and no gap is given where it ends well below the cells' lowest transitions. The index is at 633 nm, from ε∞ in a finite field, with that spectrum's dispersion.", "check_against_measurements": {"summary": "Against measurements on dense films and bulk glasses of oxides and oxynitrides, this method's mean error, and its root-mean-square error in a change, were: density 1% low and 5% (45 cases); Young's modulus 18% low and 21% (29 cases); index 1% high and 3% (34 cases); dielectric constant κ 3% low and 37% (76 cases); Tauc gap 13% low and 23% (31 cases, and 1 with no value). Over amorphous materials of all sorts, they were 1% high and 2% for 50 bond lengths, and 1% high and 13% for 53 coordination numbers. No formation energy or thermal conductivity was compared.", "properties": {"density": {"bar": "met", "least_change_taken_as_resolved": "12%"}, "Young's modulus": {"bar": "missed, with an error in a change of 21% (23% among films), against a bar of 11% and 64% for predicting no change", "least_change_taken_as_resolved": "26%"}, "refractive index": {"bar": "missed, with an error in a change of 4.1% among films, against a bar of 3.5% and 19% for predicting no change", "least_change_taken_as_resolved": "7%"}, "dielectric constant κ": {"bar": "missed, with an error in a change of 37% (45% among films), against a bar of 15% and 90% for predicting no change", "least_change_taken_as_resolved": "57%"}, "Tauc gap": {"bar": "missed, with an error in a change of 23%, against a bar of 9% and 39% for predicting no change", "least_change_taken_as_resolved": "26%"}, "mean bond length": {"bar": "missed, with an error in a change of 2.7% among films, against a bar of 2% and 22% for predicting no change", "least_change_taken_as_resolved": "4%"}, "mean coordination number": {"bar": "missed, with an error in a change of 13% (15% among films), against a bar of 10% and 69% for predicting no change", "least_change_taken_as_resolved": "17%"}}}, "density_g_per_cm3": {"mean": 5.404, "standard_error": 0.035, "cells": 6}, "youngs_modulus_gpa": {"mean": 110.971, "standard_error": 5.19, "cells": 6}, "refractive_index": {"mean": 1.779, "standard_error": 0.005, "cells": 4}, "static_dielectric_constant": {"mean": 9.486, "standard_error": 0.234, "cells": 4}, "tauc_gap_ev": {"mean": 5.992, "standard_error": 0.059, "cells": 4}, "mean_coordination": {"mean": 4.995, "standard_error": 0.052, "cells": 6}, "mean_bond_length_angstrom": {"mean": 1.902, "standard_error": 0.006, "cells": 6}, "formation_energy_ev_per_atom": {"mean": -3.31, "standard_error": 0.005, "cells": 6}, "reuss_lower_bound_on_youngs_modulus_gpa": 88.765, "neighbours": {"Al": {"O": {"number": 4.528, "median_distance_angstrom": 1.797}}, "Hf": {"O": {"number": 6.148, "median_distance_angstrom": 2.102}}, "O": {"Al": {"number": 0.836, "median_distance_angstrom": 1.797}, "Hf": {"number": 1.277, "median_distance_angstrom": 2.102}, "Si": {"number": 0.615, "median_distance_angstrom": 1.63}}, "Si": {"O": {"number": 4.0, "median_distance_angstrom": 1.63}}}, "spectrum": {"note": "Near and below the gap it includes the defect states that so fast a quench leaves.", "photon_energy_ev": [5.0, 5.5, 6.0, 6.5, 7.0, 7.5, 8.0, 8.5, 9.0], "epsilon_2": [0.0, 0.001, 0.032, 0.225, 0.72, 1.579, 2.372, 2.842, 2.942]}, "notes_on_the_results": {"remarks": ["HSE06's highest filled and lowest empty levels at Γ, which may be a defect's, lie 5.95, 5.75, 5.41, 5.74 eV apart in the cells. It puts the six levels on each side of the gap 1.17 eV further apart, on average, than r²SCAN does.", "Tauc's line is fitted to the cells' mean r²SCAN spectrum of independent electrons, raised by that much, where α is 30,000 to 200,000 cm⁻¹. α first reaches 10,000 cm⁻¹ at 6.15 eV and 100,000 cm⁻¹ at 6.95 eV.", "The cells' own indices are 1.783, 1.783, 1.763, 1.788, and those cells' mean density is 5.388 g/cm³."]}, "run_times": ["melt and quench on the learned potential PET-MAD-S 1.6 (with VASP's single points, to correct its pressure), 6 runs (99 to 102 atoms): 6,050 to 8,520 s each on 4 vCPUs (AMD EPYC).", "r²SCAN+rVV10 relaxation in VASP, 6 runs (99 to 102 atoms): 312 to 884 s each on 16 vCPUs (AMD EPYC, Intel Xeon).", "r²SCAN response to a field in VASP, 4 runs (99 to 102 atoms): 658 to 1,421 s each on 16 vCPUs (AMD EPYC, Intel Xeon).", "r²SCAN+rVV10 force constants in VASP, 4 runs (99 to 102 atoms): 469 to 797 s each on 16 vCPUs (AMD EPYC, Intel Xeon).", "r²SCAN+rVV10 elastic constants in VASP, 6 runs (99 to 102 atoms): 694 to 1,452 s each on 16 vCPUs (AMD EPYC, Intel Xeon).", "HSE06 levels in VASP, 4 runs (99 to 102 atoms): 135 to 215 s each on 16 vCPUs (AMD EPYC, Intel Xeon).", "r²SCAN optical spectrum in VASP, 4 runs (99 to 102 atoms): 367 to 886 s each on 16 vCPUs (AMD EPYC, Intel Xeon)."]}